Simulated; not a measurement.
{"formula": "ZrW2O8", "space_group": "P2_13", "property": "a calculation that gave no result", "of": "the paramagnet's gap, local moments and mass enhancement, from its d electrons' repulsion", "method": {"name": "DFT+DMFT, starting from the crystal as relaxed in r²SCAN", "program": "Quantum ESPRESSO 7.5", "settings": {"double_counting": "following", "bands": "pbesol", "kelvin": 600, "anion_u": true}, "in_general": "Dynamical mean-field theory solves open d shells' density–density repulsion by quantum Monte Carlo, without magnetic order, spin–orbit coupling or correlations between atoms. It starts from DFT, with a fixed U lowering anions' p levels. U is from linear response (±0.5 eV), and J 70% of the atom's. Gaps are mostly within 1 eV of measurement (Fe₂O₃'s is nearly doubled), γ within about threefold. Some Mott insulators stay metallic. This calculation starts from PBEsol's bands. In our tests its gaps on r²SCAN's and PBEsol's bands differed by up to about 0.8 eV, either way. On r²SCAN's its γ was lower in 9 of 10 metals, typically by 15%, and so further below measurement in 8. On r²SCAN's bands over a third of the high-spin oxides of Mn, Fe and Co didn't settle, and so got no values. On PBEsol's, the fluoride MnF₂'s gap is 2 to 4 eV too narrow. Quantum ESPRESSO gives the bands and U. TRIQS gives the orbitals and lattice sums, and w2dynamics the Monte Carlo, which TRIQS repeats. Our own scripts run the loop, fit the self-energy, and derive gaps, masses and γ."}, "notes": ["Its times may leave out other runs that it had begun."], "structure": {"cell": {"a": 9.21}, "sites": [["Zr", "4a", 0.2516, 0.2516, 0.2516], ["W", "4a", 0.5914, 0.5914, 0.5914], ["W", "4a", 0.8497, 0.8497, 0.8497], ["O", "4a", 0.484, 0.484, 0.484], ["O", "4a", 0.7409, 0.7409, 0.7409], ["O", "12b", 0.036, 0.8064, 0.8166], ["O", "12b", 0.0442, 0.3036, 0.188]], "relaxed_in": "r²SCAN", "starting_structure": "a measured one from the Crystallography Open Database"}, "notes_on_the_results": {"notes": ["In PBEsol without spin, the d shells of W1 and W2 have under 0.25 states in the nearest 1.5 eV of the filled bands or of the empty ones. That is this method's cut-off, so it finds no open shell to correlate."]}, "run_times": {"this_calculation": ["Quantum ESPRESSO, PBEsol ground state with its orbital projections (44 atoms): 2.3 min on 16 vCPUs (AMD EPYC)."]}}